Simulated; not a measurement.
{"formula": "Ca4GeN4", "space_group": "P2_1/c", "property": "point defect", "of": {"defect": "Al on Ge's site"}, "method": {"name": "r²SCAN supercell at one k-point, searched from several starting structures in PBEsol, relaxed in VASP, given its energies by single points in our DFT code, corrected for its size, and set against HSE06's band edges", "program": "VASP 6.6.1 for the supercells' structures, with our DFT code for their energies, our DFT code for the band edges and the permittivity, our DFT code for the search for higher spins, and pydefect 0.10.1 for the correction", "known_error": "Twenty-four acceptors' levels were 0.26 eV from measured ones on average, and mostly too deep, and localised holes were up to 0.8 eV too deep; formation energies were 0.5 eV off for Schottky and Frenkel pairs, nearly all in halides, and a like calculation of neutral oxygen vacancies was 0.8 eV off. All those tests but the oxygen vacancies' had VASP's energies for the supercells, and not our DFT code's. For those energies the cells weren't relaxed again in our DFT code, which would usually change the energies only slightly. A capture's relaxation and emission peak are more sensitive to that."}, "notes": ["Charges from +3 to −1 were calculated, in a supercell of 72 atoms whose images lie 11.0 Å apart. There, at one mean-value k-point, away from Γ, VASP relaxed 18 defect structures with PBEsol, and then, with r²SCAN, the best at each charge that the defect held. A relaxation stops, often at its first step in the second functional, once it is predicted to gain under 4 meV more in the first or 8 meV in the second, and that gain is counted. One that runs out of steps may have up to 50 meV left. The size correction (after Kumagai and Oba) uses a static permittivity of 13.9 to 17.0 by axis.", "The remaining notes are on the crystal's structure and ground state.", "The gap in r²SCAN is typically 20 to 30% too narrow, by our tests."], "structure": {"cell": {"a": 9.232, "b": 6.027, "c": 11.107, "beta": 116.35}, "sites": [["Ca", "4e", 0.0476, 0.0766, 0.3793], ["Ca", "4e", 0.155, 0.0837, 0.1547], ["Ca", "4e", 0.3533, 0.656, 0.2303], ["Ca", "4e", 0.4222, 0.2443, 0.4557], ["Ge", "4e", 0.2304, 0.6405, 0.4473], ["N", "4e", 0.0884, 0.7466, 0.5144], ["N", "4e", 0.1643, 0.0846, 0.8135], ["N", "4e", 0.3024, 0.612, 0.8839], ["N", "4e", 0.4036, 0.5188, 0.6096]], "relaxed_in": "r²SCAN", "starting_structure": "a measured one from the Crystallography Open Database"}, "values": {"host_band_gap_eV": 2.46, "stable_charges": null, "transition_levels": [{"charges": "+2/+1", "above_valence_band_eV": null, "below_conduction_band_eV": null}, {"charges": "+1/0", "above_valence_band_eV": null, "below_conduction_band_eV": null}, {"charges": "0/-1", "above_valence_band_eV": null, "below_conduction_band_eV": null}], "formation_energy_with_fermi_level_at_valence_band_top_eV": {"+2": null, "+1": null, "0": 1.15, "-1": 1.99}, "formation_energy_with_fermi_level_in_mid_gap_eV": null, "growth_for_these_energies": {"favours_the_defect": "most", "chemical_potentials_from_elements_at_0_K_eV": {"Al": -2.66, "Ge": -1.2}, "in_equilibrium_with": ["N₂ gas at 1000 K and 1 bar", "solid Ca₇GeN₆ from the Materials Project", "solid Ca₃AlN₃ from the Materials Project"]}, "unpaired_electrons": {"+2": null, "+1": 0, "0": 1, "-1": 0}, "capture_of_a_carrier": {"charge_before": 0, "captures": "electron", "zero_phonon_line_eV": 1.61, "relaxation_energy_eV": 0.61, "mean_phonon_energy_meV": 59, "huang_rhys_factor": 10.3, "classical_barrier_to_nonradiative_capture_eV": 0.41, "emission_peak_if_radiative_eV": 1.0, "emission_width_at_300_K_eV": 0.5}}, "ground_state": {"method": "r²SCAN", "program": "our DFT code", "energy_above_hull_meV_per_atom": 0, "magnetic_order": "none"}, "notes_on_the_results": {"notes": ["Aligned by the mean electrostatic potential, HSE06's valence-band top lies 0.52 eV below r²SCAN's, and its conduction-band bottom 0.10 eV above r²SCAN's, whose gap is 1.84 eV with the supercell's settings. Unless it is said below, a deep level stays put while those edges move, so its depth changes by that edge's shift.", "The formation energies and levels are from single points in our DFT code with r²SCAN, at the same k-point, on the structures that VASP relaxed: the perfect cell's and the defect's at charges of +3, +2, +1, 0 and −1, and also as the trapped hole distorts it. The elements' energies are our DFT code's too, as the chemical potentials are. The structures, the spins, the orbitals that decide which states count and the relaxation that follows a capture are VASP's. So are r²SCAN's own gap and band edges above, and the energy by which the perfect crystal traps a carrier, which therefore compares only roughly with the energies here.", "At the level (0/−1) the hole is localised on a pair of N that were 2.97 Å apart. Its energy is taken from the orbital that it empties, in the distorted cell with that orbital filled, since r²SCAN would spread it out, and moves with the valence-band top from r²SCAN to HSE06.", "At a charge of −1, it has 4 N at 1.90 to 1.97 Å, where Ge had 4 N at 1.88 to 1.95 Å. At a charge of +2, with one unpaired electron and 81% of the atoms' spin on two N, it has 4 N at 1.81 to 1.95 Å, where Ge had 4 N at 1.88 to 1.95 Å, and lies 0.3 Å off the site, and one N atom has moved 1.4 Å off its site, and two N have formed a bond of 1.44 Å. At a charge of +3, with two unpaired electrons and 78% of the atoms' spin on two N, it has 4 N at 1.78 to 2.05 Å, where Ge had 4 N at 1.88 to 1.95 Å, and lies 0.4 Å off the site, and one N atom has moved 1.4 Å off its site, and two N have formed a bond of 1.34 Å. At a charge of 0 the defect has the localised hole. It is shared by two N, which close from 2.97 to 2.77 Å and hold 38% of its orbital each.", "Where a closed shell's last filled and first empty orbitals lay close in energy and were at least partly localised, our DFT code relaxed it in r²SCAN both without spin and as a triplet. For the charge of +3, where they lay 0.23 eV apart, the triplet was then relaxed in VASP too, and there it lies 0.17 eV lower than the closed shell, and so takes its place. No state with opposed spins and no net moment was sought.", "At a charge of 0 the defect can capture an electron from the conduction-band bottom, which frees 1.61 eV. The atoms then move, by 1.4 amu^½ Å in mass-weighted distance, and give 0.61 eV to phonons, so the emission peaks at 1.00 eV. Of that relaxation, 0.21 eV is the correction for the cell's size, mostly for the ions' polarisation beyond it. The motion and its forces are only those within the cell. By the forces that set off that motion, the phonons' mean energy is 59 meV, and so the Huang–Rhys factor is 10. That makes the band 0.45 eV wide at half its height in the cold, and 0.50 eV at 300 K. The two states' parabolas cross 0.41 eV up, which is the classical barrier to capture without light. Any error in HSE06's gap passes into these energies. Stiff modes rule the phonons' mean energy, so the Huang–Rhys factor is a lower bound. In our tests in GaN, this method's emission peaks were 0.15 to 0.9 eV too low.", "This method gives each carrier all of its band edge's move from r²SCAN to HSE06, or none of it, though a carrier may really take a part. Carriers that several atoms near the defect share are given none, which may leave the calculated state too low at a charge of +3 and +2. So the energy at a charge of +3 turns on that, and isn't settled. That leaves the list of stable charges and the level (+3/+2) unsettled.", "At a charge of +3 the last hole lies on the host, is repelled by the defect, and is bound by less than the valence-band top moves from r²SCAN to HSE06, so that charge isn't counted. The closed shell at a charge of +1 came out unstable beside a stable open one, from whose structure it wasn't started. So a lower form or spin of it may have been missed, and its energy and levels aren't settled. By this method a hole also traps itself in the perfect crystal, by 0.27 eV, so no more than the rest of its depth binds it to the defect. Whether a charge more positive than +2 is stable isn't known, since that turns on an energy that this method can't give.", "N₂ is taken as no richer than at 1000 K and 1 bar, and all else is at 0 K. With the Fermi level less than 0.46 eV below the conduction-band bottom its energy is below zero, so it would form until it had pushed the Fermi level back.", "Its structure at a charge of +1 isn't described here, and may differ by bonds that are broken or made. Each charge's spin was chosen at a k-point that splits degenerate levels, and in PBEsol unless another came close there or a triplet was run as above, so a higher one may be the true one. Only the nearest neighbours are listed, so longer bonds may be left out. HSE06 often makes so wide a gap too narrow, by a few tenths of an eV or, in the widest, by over 2 eV, so levels may lie further from one edge or both than is given, and one just inside the true gap may be missed. The edges' error also passes into the formation energies of charged states, and of those with a shallow or localised carrier.", "With two or more holes, this defect may have a lower structure than the search found, since the atoms around it can then bond or move in more ways than were tried. So the values that this is likeliest to change aren't given, and the others are for the structures that were found."]}, "run_times": {"this_property": ["Our DFT code, r²SCAN single point (36 atoms, 16 k-points): 25 s on 4 vCPUs (Intel Xeon 6975P-C).", "Our DFT code, HSE06 single point (36 atoms, 16 k-points): 2.5 min on 32 vCPUs (Intel Xeon).", "Our DFT code, r²SCAN single point with band energies (36 atoms, 50 k-points, bands at 4 k-points): 47 s on 4 vCPUs (Intel Xeon 6975P-C).", "Our DFT code, r²SCAN DFPT Γ-point phonons, permittivity and Born charges with their ground state (36 atoms, 36 k-points, further k-points of its own for the field's response): 10 s on one H100 GPU.", "pydefect, finite-size charge corrections, 29 runs: 2 to 5 s each on 4 vCPUs (AMD EPYC), summing to 79 s.", "Our DFT code, r²SCAN relaxation of a supercell's atoms, to compare its spins, 2 runs (72 atoms, 1 k-point): 94 s (4 steps) and 7.9 min (spin-polarised, 5 steps) on 4 vCPUs (Intel Xeon).", "Our DFT code, r²SCAN single point, 7 runs (72 atoms, 1 k-point): from 30 s to 2.1 min (spin-polarised) on 4 vCPUs (Intel Xeon), summing to 8.8 min.", "Our DFT code, r²SCAN single point with band energies (36 atoms, 50 k-points, bands at 12 k-points): 2.0 min on 4 vCPUs (Intel Xeon).", "Its runs, timed or not, include those on the perfect crystal, and any on an element, but not those behind its hull of competing phases."]}}